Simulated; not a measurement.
{"formula": "CePS", "space_group": "Pnma", "property": "band gap", "method": {"name": "HSE06, without phonons or spin–orbit coupling", "program": "dft", "known_error": "We have no test on such magnets, and in our tests on 44 magnetic insulators of 3d metals HSE06 missed the measured gap by 0.7 eV on average."}, "notes": ["The least direct gap is taken within one spin.", "HSE06's band edges were sought on its k-mesh, at points where the ground state's bands lie at or near their edges, and where its own levels pointed to a narrower gap. So a place that symmetry doesn't fix is usually taken from those bands, and is only rough.", "Coordinates of k are in the reciprocal axes of the conventional cell.", "The remaining notes are on the crystal's structure and ground state.", "r²SCAN leaves the 4f electron of trivalent Ce at the Fermi level, which can make an insulator a metal. A partly filled 4f shell has several states in r²SCAN, and a calculation can end in one that is up to 0.1 eV per atom above the lowest.", "r²SCAN can give a metal moments that are too large, or that the real one lacks, and can choose the wrong order."], "caution": "The crystal's structure or ground state is in some doubt; see the notes after the results.", "structure": {"cell": {"a": 5.634, "b": 5.562, "c": 17.093}, "sites": [["Ce", "4c", 0.016, 0.25, 0.1372], ["Ce", "4c", 0.4821, 0.25, 0.8515], ["P", "8d", 0.1922, 0.0471, 0.5027], ["S", "4c", 0.0133, 0.25, 0.3118], ["S", "4c", 0.4865, 0.25, 0.6805]], "relaxed_in": "r²SCAN", "starting_structure": "a calculated one from the Materials Project"}, "values": {"band_gap_eV": 0.76, "gap_type": "between opposite spins", "valence_top_at": "near k = (0.45, 0, 0)", "conduction_bottom_at": "Γ", "least_direct_gap_eV": 1.27, "least_direct_gap_at": "Γ"}, "ground_state": {"method": "r²SCAN", "program": "dft", "energy_above_hull_meV_per_atom": 0, "band_gap_eV": 0.0, "magnetic_order": "ferromagnetic", "kind_of_order_is_decided_in_this_method": false}, "notes_on_the_results": {"notes": ["The valence top is in the minority spin, and the conduction bottom in the other.", "The structure was relaxed as a metal's, since r²SCAN leaves it no gap.", "The remaining notes are on the crystal's structure and ground state.", "The magnetic order is undecided, since the lowest states are too close to rank with confidence.", "The ground state's bands, in r²SCAN, touch or overlap only slightly, and that functional can close a real gap."]}, "run_times": {"this_property": ["HSE06 single point with band energies, 2 runs (24 atoms, 36 k-points, bands at 9 k-points, spin-polarised): 31 to 35 min each on 32 vCPUs (AMD EPYC).", "PBEsol+U single point, 2 runs (24 atoms, 9 k-points, spin-polarised): 35 to 89 s each on 4 vCPUs (AMD EPYC).", "PBEsol+U search for the lowest filling of the orbitals (24 atoms, 9 k-points, spin-polarised, light settings): 93 s on 4 vCPUs (AMD EPYC).", "Together these used 35 vCPU-hours."]}}